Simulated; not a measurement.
{"formula": "Sc2Al", "space_group": "P6_3/mmc", "property": "electron–phonon coupling and superconductivity", "method": {"name": "An attempt at harmonic phonons and their coupling to the electrons by linear response in r²SCAN, without spin–orbit coupling, and then at the isotropic Eliashberg equations, with an assumed μ* of 0.13, the conventional value (arXiv:cond-mat/9604124), which we take at the phonons' root mean square energy", "program": "dft", "known_error": "In our tests on 39 superconductors it gave 0.3 to 5.5 times the measured transition temperature, and typically 1.3 times, on 20 its λ was typically 1.5 times the value inferred from experiment, and a few metals that hardly superconduct, or don't, got transitions of up to 12 K."}, "notes": ["Spin fluctuations are left out, and if they are strong here they would lower the transition, or remove it."], "caution": "Some of these results are doubtful; see the notes after them.", "structure": {"cell": {"a": 4.891, "c": 6.167}, "sites": [["Sc", "2a", 0, 0, 0], ["Sc", "2c", "1/3", "2/3", 0.25], ["Al", "2d", "1/3", "2/3", 0.75]], "relaxed_in": "r²SCAN", "starting_structure": "a calculated one from the Materials Project"}, "values": {"electron_phonon_coupling_lambda": null, "superconducting_temperature_K": null}, "ground_state": {"method": "r²SCAN", "program": "dft", "energy_above_hull_meV_per_atom": 0, "magnetic_order": "ferromagnetic", "kind_of_order_is_decided_in_this_method": false}, "notes_on_the_results": {"notes": ["No value is given. The ground state has moments, which a run in PBEsol didn't keep, and this calculation is of the crystal without them.", "The run's numbers follow all the same. They may be far off.", "The DFT code relaxed the crystal again in r²SCAN, where its volume is 0.2% smaller. Linear response gave its harmonic phonons and their coupling to the electrons, on a mesh that stands for a supercell 12 Å wide. The electrons' smearing of 0.4 eV, with which the phonons were calculated, can hide a weak charge-density wave. For the sums over the Fermi surface, the phonons and their coupling were interpolated onto a much denser mesh.", "Coupling: λ = 0.53, with 1.21 states per eV per atom at r²SCAN's Fermi level. The density of states is averaged over much less than 0.1 eV, and a mean over that range differs from it. The phonons that couple have a logarithmic mean of 16.2 meV and a root mean square of 19.6 meV, so λ⟨ω²⟩ = 202 meV². That product goes inversely as the mass of the atoms that move, so it weighs light atoms most, and compares the strength of scattering only between crystals of like masses. The highest phonon is 39.1 meV.", "Phonons under 17.1 meV give half of λ. By wavevector, the 39% of the zone that couples most strongly gives half. The three lowest of the 18 branches give 39%. By the atoms that move, Sc gives 0.41 and Al gives 0.12.", "Transition: the isotropic Eliashberg equations give 1.6 K with an assumed repulsion of μ* = 0.13 at the phonons' root mean square energy, 2.6 K with 0.10 and 0.86 K with 0.16. McMillan's formula gives 1.8 K, and Allen and Dynes's 1.8 K.", "The anisotropic equations, which let the gap vary over the Fermi surface as it can in a clean crystal, and follow the density of states away from the Fermi level, give 2.1 K. At a quarter of that temperature, the middle 90% of the states at the Fermi level have gaps of 0.19 to 0.44 meV, a spread of 87% of their mean.", "The coupling makes the electrons 1 + λ = 1.53 times as heavy, and with that their heat capacity over the temperature is γ = 13.09 mJ/(mol K²) per formula unit. The bands alone give a plasma energy of E = 3.2 eV and a Fermi speed of v = 0.26 × 10⁶ m/s, in the mean over directions. Without defects, the London penetration depth is then ħc√(1 + λ)/E = 75 nm. Mitrović's fit gives a superconducting gap of Δ = 0.239 meV for the isotropic transition, and so a coherence length of ħv/(πΔ(1 + λ)) = 152 nm.", "With an eighth of the points on the mesh for the Fermi surface, λ comes out 2% higher, and the transition 0.2 K higher. The full mesh's density of states is within 3% of the converged one. The phonons' own mesh wasn't refined. At q = (0.5, 0, 0) and q = (0.5, 0, 0.5) in the reciprocal axes of the cell that is given, where a distortion would double the primitive cell, the phonons are merely interpolated, so an instability there could be missed.", "The remaining notes are on the crystal's structure and ground state.", "The magnetic order is undecided, since the lowest states are too close to rank with confidence. DFT often gives a metal weak moments that the real one lacks, so this one's may not be real."]}, "run_times": {"this_property": ["r²SCAN single point, 2 runs (6 atoms): 3 s (100 k-points) and 12 s (800 k-points) on 4 vCPUs (Intel Xeon).", "r²SCAN relaxation (6 atoms, 384 k-points, 4 steps): 6 s on 4 vCPUs (Intel Xeon 6975P-C).", "r²SCAN DFPT electron–phonon coupling with its ground state, Boltzmann resistivity and Eliashberg equations (6 atoms, 486 k-points, 18-point q-mesh, 9,216-point fine k- and q-mesh): 36 min on 16 vCPUs (AMD EPYC).", "Together these used 9.7 vCPU-hours."]}}